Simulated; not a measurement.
{"formula": "MgTa2N4", "space_group": "Cmcm", "property": "surface energy and band edges", "of": {"face": "(1 3 0)", "termination": "N, with Mg at 0.08 Å beneath it as cut"}, "method": {"name": "r²SCAN on a slab, with HSE06 for the band edges that are marked so", "program": "dft", "known_error": "In our tests on ten faces, ionisation energies were on average 0.4 eV off in HSE06 and 0.8 in r²SCAN, and up to 1.1 and 1.7 too low (MgO), and seven faces' affinities 0.3 and 0.4 eV off on average, and up to 0.9 and 1.2; the surface energy is untested."}, "notes": ["The cut breaks 11.5 Ta–N (2.02 to 2.17 Å) and 8.6 Mg–N (2.15 to 2.41 Å) bonds per nm², for the two new faces together.", "The slab is bare and stoichiometric. A learned potential (PET-OMat) chose its cut and starting positions, from which r²SCAN relaxed it, with its middle held. A reconstruction may have been missed.", "The values leave out spin–orbit coupling."], "caution": "Some of these results are doubtful; see the notes after them.", "values": {"surface_energy_J_per_m2": 1.51, "ionisation_energy_eV": 4.86, "electron_affinity_eV": 4.08, "ionisation_energy_hse06_eV": 5.25, "electron_affinity_hse06_eV": 3.96, "gap_at_face_eV": 0.78, "tensile_surface_stress_averaged_over_directions_N_per_m": 4.0, "outer_atoms_move_out_from_slab_middle_A": {"N": 0.03}}, "structure": {"cell": {"a": 3.017, "b": 9.892, "c": 10.418}, "sites": [["Mg", "4c", 0, 0.1127, 0.25], ["Ta", "8f", 0, 0.3682, 0.0811], ["N", "4a", 0, 0, 0], ["N", "4c", 0, 0.4583, 0.25], ["N", "8f", 0, 0.2631, 0.6142]], "relaxed_in": "r²SCAN", "starting_structure": "a calculated one from the Alexandria database", "slab": {"atoms": 112, "thickness_A": 17.8, "surface_cell": {"a": 6.7, "b": 10.42, "gamma": 90.0}}}, "ground_state": {"method": "r²SCAN", "program": "dft", "energy_above_hull_meV_per_atom": 89, "magnetic_order": "none"}, "notes_on_the_results": {"notes": ["The surface stress isn't converged with thickness: a thinner slab gives 4.9 N/m.", "The remaining notes are on the crystal's structure and ground state.", "At its size, the gap in r²SCAN is typically 20 to 40% too narrow, by our tests, and can be under half the real one."]}, "run_times": {"this_property": ["The learned potential PET-OMat, first guess at the structure, which DFT may not use (14 atoms): 8 s on 4 vCPUs (AMD EPYC).", "The learned potential PET-OMat, screening and relaxations of candidate slabs, 3 runs (at most 128 atoms): from 78 s (1 face) to 11 min (13 faces) on 16 vCPUs (AMD EPYC), summing to 15 min.", "r²SCAN relaxation in a fixed cell (70 atoms, 12 k-points, cell with vacuum, 8 steps): 4 s on one H100 GPU.", "r²SCAN relaxation in a fixed cell (56 atoms, 24 k-points, cell with vacuum, 7 steps): 3.0 min on 16 vCPUs (Intel Xeon).", "r²SCAN single point (70 atoms, 15 k-points, cell with vacuum): 3 s on one H100 GPU.", "r²SCAN single point, 2 runs (14 atoms): 30 s (240 k-points) and 52 s (1,386 k-points) on 4 vCPUs (Intel Xeon).", "r²SCAN single point, 2 runs: 13 s (28 atoms, 120 k-points) and 31 s (56 atoms, 30 k-points, cell with vacuum) on 16 vCPUs.", "r²SCAN relaxation in a fixed cell, 4 runs (cell with vacuum): from 75 s (98 atoms, 9 k-points, 7 steps) to 2.3 min (154 atoms, 9 k-points, 8 steps) on 16 vCPUs (AMD EPYC), summing to 6.6 min.", "r²SCAN single point, 10 runs: from 9 s (14 atoms, 207 k-points) to 2.4 min (42 atoms, 198 k-points, cell with vacuum) on 16 vCPUs (AMD EPYC), summing to 8.1 min.", "r²SCAN single point (14 atoms, 240 k-points): 22 s on 4 vCPUs (AMD EPYC).", "r²SCAN single point with band energies, 3 runs (cell with vacuum): from 80 s (112 atoms, 15 k-points, bands at 14 k-points) to 2.3 min (154 atoms, 9 k-points, bands at 12 k-points) on 16 vCPUs (AMD EPYC), summing to 5.3 min.", "r²SCAN single point with band energies, 2 runs (14 atoms, bands at 1 k-point): 10 s (96 k-points) and 13 s (180 k-points) on 4 vCPUs (AMD EPYC).", "HSE06 single point with band energies (14 atoms, 96 k-points, bands at 2 k-points): 29 s on 16 vCPUs (AMD EPYC).", "HSE06 single point, 3 runs (cell with vacuum): from 2.7 min (70 atoms, 6 k-points) to 4.6 min (98 atoms, 4 k-points) on 16 vCPUs (AMD EPYC), summing to 10 min.", "Together these used 13 vCPU-hours and 8 s of an H100.", "These runs were for 4 cuts of its faces together."]}}